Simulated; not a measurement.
{"title": "On β-Si₃N₄(0001) with 6.0 F and 6.0 NH per nm², one Si atom takes 1 H in exchange for the surface's halide", "sort": "ligand exchange", "process": "A model of a step in thermal atomic layer etching. Materials and reagents are varied systematically, so this pair needn't be a known or workable etch.", "surface": "β-Si₃N₄(0001) with 6.0 F and 6.0 NH per nm². The reacting atom is one of the top Si atoms, chosen for its bonds to F. It starts with 3 N and 1 F as neighbours, of which 1 F is terminal.", "notation": "Each energy is that of its equation's right side less the left, so it's negative where energy is released. What isn't in square brackets is a gas.", "series": [{"series": "On fluorides and fluorinated surfaces, a metal atom takes 1 H in exchange for the surface's halide", "what_changes": "the surface", "here": "β-Si₃N₄(0001) with 6.0 F and 6.0 NH per nm²"}, {"series": "On β-Si₃N₄(0001) with 6.0 F and 6.0 NH per nm², one Si atom takes 1 of an anionic ligand in exchange for the surface's halide", "what_changes": "the ligand", "here": "H"}], "method": {"slab": "The slab was cut from the bulk crystal, with five atomic planes. Its lowest layers are held at the bulk's places, and their cut bonds are capped with H. Its top was annealed with the learned potential PET-MAD-S 1.6, and r²SCAN+rVV10 then chose among several forms. For this record DFT relaxed all but the 60 held atoms of the slab's 141 (Si₄₅N₆₀H₂₇F₉), in a periodic cell of 13.16 by 13.16 Å at 120° (1.50 nm²) that is 27.5 Å high.", "dft": "Plane-wave PAW DFT in our DFT code, with a cutoff of 570 eV (around which the plane waves fade out), the Γ point alone, Gaussian smearing of 0.02 eV and a dipole correction. Each gas is one molecule in a box, at the same cutoff. Structures were converged on r²SCAN+rVV10's own forces, to 0.03 eV/Å unless a doubt says otherwise, by our optimiser, in which a learned potential only chooses the next point. Each energy is then a single point with a search for lower electronic states, magnetic ones included. The values in HSE06-D3(BJ), rev-vdW-DF2, RPBE and ωB97M-V are such single points on r²SCAN+rVV10's structures, and not those methods' own minima or saddles. RPBE has no dispersion term, so can put a state that dispersion binds, as it does a large adsorbed molecule, far too high.", "search": "Each changed surface was searched with the potential PET-MAD-S 1.6, learned from r²SCAN without spin, with D3(BJ) added, in 144 relaxations from random starts, short hot dynamics, ligands placed anew and hops of anions. Only forms in which every ligand is whole and bonded to the reacting atom, and no other metal atom has moved by over 1.6 Å, were counted. Molecules' shapes and spins were searched with the learned potential OrbMol-v2. DFT relaxed the lowest one or few of each, and its own lowest is given. A lower form may exist."}, "known_errors": ["This sort missed our check against the temperatures at which chlorosilanes and TiCl₄ begin to etch fluoride powders, which tests only an order. Over 17 cases, the energy of an atom's whole removal from one flat face in r²SCAN+rVV10 put 28 of 38 like pairs (74%) in the measured order, where the mark was 75% and chance gives 50%. Those cases rest on seven slabs, and no other ligand or sort of surface was tested.", "A search with twice the effort and another seed led DFT to a form of one of the changed surfaces over 0.1 eV lower in 11 of 46 repeated cases (by up to 1.33 eV). Those repeats were made without any deeper search. On halides, slabs with 1.5 to 2.1 times the atoms changed 12 cases' energies by 0.076 eV on average (2.1% of their mean size), and by at most 0.22. VASP, on the same structures and where it found the same total moments, changed 26 cases' energies by 0.035 eV on average (1.3% of their mean size), and by at most 0.18. A finer k-mesh changed 24 cases' energies by 0.007 eV on average (0.2% of their mean size), and by at most 0.08.", "With two or more ligands on the atom, one search alone can miss a far lower form. ", "Molecules and crystals passed our check of the changes between like cases, against measured or tabulated enthalpies, which include the vibrations that these energies lack. r²SCAN+rVV10's mean errors, with their shares of the enthalpies' mean size, were 0.17 eV (5%) for 19 sublimations of halides, 0.10 eV (9%) for 13 gaseous dimers and adducts, 0.31 eV (33%) for 9 gas reactions that each exchange two to four F for Cl (half of it from InF₃ alone) and 0.33 eV (35%) for 4 reactions that form gaseous acetylacetonates. In the first two groups its values mostly lie above the enthalpies. On r²SCAN+rVV10's structures the four shares were 4, 8, 50 and 52% in HSE06-D3(BJ); 11, 10, 39 and 46% in rev-vdW-DF2; 43, 42, 41 and 53% in RPBE; 4, 5, 35 and 24% in ωB97M-V.", "Energies are electronic ones, extrapolated to no smearing, with no zero-point, thermal or entropy terms and no spin–orbit coupling. They hold for this slab and coverage, and the slab's size wasn't varied for this case.", "These are differences between minima. No barrier was calculated, nor any decomposition of the ligands, and each gas is the one written molecule, though some would condense or form larger ones."], "values": [{"quantity": "energy to take up the last ligand from its acid", "definition": "[the starting surface] + H₂ → [the surface with 1 H on its Si atom and 1 F fewer] + HF", "eV": {"r²SCAN+rVV10": 1.59, "HSE06-D3(BJ)": 1.37, "rev-vdW-DF2": 1.44, "RPBE": 1.26, "ωB97M-V": 1.49}, "agreement": "The 4 methods with dispersion agree on the sign, and span 0.22 eV, or 14% of r²SCAN+rVV10's value. RPBE, without dispersion, has the same sign as r²SCAN+rVV10."}, {"quantity": "energy to take up the last ligand from another reagent", "definition": "[the starting surface] + SiH₄ → [the surface with 1 H on its Si atom and 1 F fewer] + SiH₃F", "eV": {"r²SCAN+rVV10": 0.43, "HSE06-D3(BJ)": 0.37, "rev-vdW-DF2": 0.34, "RPBE": 0.28, "ωB97M-V": 0.39}, "agreement": "The 4 methods with dispersion agree on the sign, and span 0.09 eV, or 21% of r²SCAN+rVV10's value. RPBE, without dispersion, has the same sign as r²SCAN+rVV10."}], "states": {"about": "All of these are r²SCAN+rVV10's, unless a key names another method. An atom's number is its place in the cell, and a bonded neighbour is any atom within about 1.3 times the sum of the covalent radii. A slab's gap and edges are those of the whole thin slab at its k-points, surface states and underside included, so they aren't the material's own. The dipole is the whole cell's, and is positive where its positive end is on top. Numbers differ from state to state. Positions are those of the reacting atom, its ligands and their bonded neighbours, or of the atoms around a vacancy, with the vacuum along +z.", "each": [{"state": "the starting surface", "formula": "Si₄₅N₆₀H₂₇F₉", "bonded_neighbours_Å": {"Si85": "F133 1.59, N99 1.69, N94 1.71, N79 1.72"}, "bonds_that_tie_it_to_the_surface_Å": {"Si85": [1.69, 1.71, 1.72]}, "bader_charges_e": {"Si85": 3.27}, "gap_eV": {"r²SCAN+rVV10": 4.66, "HSE06-D3(BJ)": 5.05}, "band_edges_from_the_vacuum_eV": {"r²SCAN+rVV10": {"highest_filled": -6.26, "lowest_empty": -1.6}, "HSE06-D3(BJ)": {"highest_filled": -6.92, "lowest_empty": -1.87}}, "dipole_e_Å": -0.94, "positions_Å": "N79 2.00 1.40 11.54; Si85 1.55 2.22 12.98; N94 2.19 3.80 13.13; N99 -0.14 2.35 12.94; F133 2.05 1.40 14.25"}, {"state": "the surface with 1 H on its Si atom and 1 F fewer", "formula": "Si₄₅N₆₀H₂₈F₈", "bonded_neighbours_Å": {"Si85": "H141 1.47, N99 1.71, N94 1.73, N79 1.74"}, "bonds_that_tie_it_to_the_surface_Å": {"Si85": [1.71, 1.73, 1.74]}, "ligands'_bonds_to_metal_atoms_Å": ["H: H141–Si85 1.47"], "rise_from_its_starting_place_Å": 0.03, "bader_charges_e": {"Si85": 3.13, "H141": -0.71}, "gap_eV": {"r²SCAN+rVV10": 4.65, "HSE06-D3(BJ)": 5.04}, "band_edges_from_the_vacuum_eV": {"r²SCAN+rVV10": {"highest_filled": -6.13, "lowest_empty": -1.48}, "HSE06-D3(BJ)": {"highest_filled": -6.78, "lowest_empty": -1.74}}, "dipole_e_Å": -0.83, "positions_Å": "N79 1.99 1.39 11.53; Si85 1.56 2.18 13.01; N94 2.20 3.79 13.13; N99 -0.14 2.36 12.94; H141 2.00 1.39 14.17"}, {"state": "H₂", "formula": "H₂", "bonded_neighbours_Å": {"H1": "H2 0.74"}, "bader_charges_e": {"H1": 0.0, "H2": 0.0}}, {"state": "HF", "formula": "HF", "bonded_neighbours_Å": {"H1": "F2 0.92"}, "bader_charges_e": {"H1": 0.72, "F2": -0.72}}, {"state": "SiH₄", "formula": "SiH₄", "bonded_neighbours_Å": {"Si1": "H2 1.48, H4 1.48, H3 1.48, H5 1.48"}, "bader_charges_e": {"Si1": 2.77, "H5": -0.69}}, {"state": "SiH₃F", "formula": "SiH₃F", "bonded_neighbours_Å": {"Si1": "H3 1.48, H2 1.48, H4 1.48, F5 1.60"}, "bader_charges_e": {"Si1": 2.96, "H4": -0.7, "F5": -0.87}}]}, "notes_on_the_results": {"doubts": ["The crystal's own narrow channels run straight through the slab, to its held back. Its lowest empty level lies at its back."]}, "run_times": ["r²SCAN+rVV10 relaxation in our DFT code, with the learned potential PET-MAD choosing the steps, 2 runs (141 atoms): 78 to 138 s each on 16 vCPUs (AMD EPYC, Intel Xeon).", "r²SCAN+rVV10 single point in our DFT code, with a search for lower electronic states, 2 runs (141 atoms): 74 to 181 s each on 16 vCPUs (AMD EPYC, Intel Xeon).", "search for low forms with the learned potential PET-MAD and D3(BJ) (141 atoms): 2,377 s on 32 vCPUs (Intel Xeon).", "rev-vdW-DF2 single point in our DFT code, with a search for lower electronic states, 2 runs (141 atoms): 42 to 89 s each on 16 vCPUs (AMD EPYC, Intel Xeon).", "RPBE single point in our DFT code, with a search for lower electronic states, 2 runs (141 atoms): 34 to 37 s each on 16 vCPUs (AMD EPYC).", "HSE06-D3(BJ) single point in our DFT code, with a search for lower electronic states (141 atoms): 18 s on one H200.", "ωB97M-V single point in our DFT code, with a search for lower electronic states (141 atoms): 32 s on one H200.", "search for low forms with the learned potential PET-MAD and D3(BJ) (141 atoms): 1,361 s on 16 vCPUs (AMD EPYC).", "HSE06-D3(BJ) single point in our DFT code, with a search for lower electronic states (141 atoms): 16 s on one H100.", "ωB97M-V single point in our DFT code, with a search for lower electronic states (141 atoms): 44 s on one H100.", "search for a molecule's low forms with the learned potential OrbMol-v2, 4 runs (2 to 5 atoms): 13 to 16 s each on 8 vCPUs (AMD EPYC).", "r²SCAN+rVV10 relaxation of a molecule in our DFT code, with the learned potential OrbMol-v2 choosing the steps, 4 runs (2 to 5 atoms): 10 to 37 s each on 16 vCPUs (AMD EPYC).", "r²SCAN+rVV10 single point of a molecule in our DFT code, with a search for lower electronic states, 4 runs (2 to 5 atoms): 32 to 86 s each on 8 vCPUs (AMD EPYC).", "rev-vdW-DF2 single point of a molecule in our DFT code, with a search for lower electronic states, 4 runs (2 to 5 atoms): 16 to 39 s each on 8 vCPUs (AMD EPYC).", "RPBE single point of a molecule in our DFT code, with a search for lower electronic states, 4 runs (2 to 5 atoms): 8 to 12 s each on 8 vCPUs (AMD EPYC).", "HSE06-D3(BJ) single point of a molecule in our DFT code, with a search for lower electronic states, 4 runs (2 to 5 atoms): 19 to 42 s each on 8 vCPUs (AMD EPYC).", "ωB97M-V single point of a molecule in our DFT code, with a search for lower electronic states, 4 runs (2 to 5 atoms): 66 to 215 s each on 8 vCPUs (AMD EPYC)."]}